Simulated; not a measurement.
{"formula": "C14H10CuN2O8", "space_group": "P-1", "property": "effective masses", "method": {"name": "r²SCAN+rVV10 without spin–orbit coupling or phonons, as the bare bands' conductivity masses, averaged over each edge's carriers at 300 K", "program": "The DFT code and BoltzTraP2 26.3.1"}, "notes": ["A carrier's mass is the harmonic mean over directions.", "The distance to the next band is the least at one k-point, among the states within 0.1 eV of the edge.", "A density-of-states mass is that of one band with both spins which would hold as many carriers.", "The moments are held in their order, which a real crystal may have lost at 300 K. Another order, even of nearly the same energy, can halve or double a heavy mass.", "Values are capped at 50 mₑ. A heavier mass is only rough, and the interpolation's noise can make it far too light.", "The remaining notes are on the crystal's structure and ground state.", "r²SCAN binds monovalent Cu in oxides too weakly against divalent Cu and the metal, by about 0.1 eV for each Cu atom in our test against measurement. So it makes Cu₂O unstable against CuO and Cu, though the real one is stable.", "Without a U, the gap in r²SCAN+rVV10 of a compound with moments on an open d shell can be several times too narrow.", "r²SCAN+rVV10 can choose the wrong magnetic order, or give one to a crystal that really has none."], "caution": "Some of these results are doubtful; see the notes after them.", "structure": {"cell": {"a": 3.586, "b": 9.893, "c": 10.113, "alpha": 114.38, "beta": 99.92, "gamma": 95.54}, "sites": [["N", "2i", 0.0404, 0.365, 0.6662], ["H", "2i", 0.0022, 0.6208, 0.1275], ["H", "2i", 0.0828, 0.3429, 0.4574], ["H", "2i", 0.2092, 0.4728, 0.713], ["H", "2i", 0.3009, 0.9167, 0.6713], ["H", "2i", 0.3852, 0.878, 0.2341], ["Cu", "1a", 0, 0, 0], ["C", "2i", 0.0358, 0.7128, 0.4826], ["C", "2i", 0.0791, 0.6925, 0.2463], ["C", "2i", 0.2489, 0.8575, 0.5511], ["C", "2i", 0.2921, 0.837, 0.3093], ["C", "2i", 0.3414, 0.2803, 0.2024], ["C", "2i", 0.3843, 0.9225, 0.4647], ["C", "2i", 0.4661, 0.2575, 0.0567], ["O", "2i", 0.1182, 0.167, 0.1952], ["O", "2i", 0.3255, 0.6388, 0.9471], ["O", "2i", 0.3416, 0.1243, 0.9485], ["O", "2i", 0.461, 0.4013, 0.3151]], "relaxed_in": "r²SCAN+rVV10", "starting_structure": "a measured one from the Crystallography Open Database"}, "values": {"electron_mass_mₑ": 7.5, "electron_masses_by_direction_mₑ": {"along a": 2.5, "at 12° from c": "over 50", "at 7° from the normal to the ac plane": "over 50"}, "electron_density_of_states_mass_mₑ": 9.1, "effective_density_of_conduction_states_at_300_K_per_cm3": 6.9e+20, "conduction_bottom_at": "Γ", "distance_to_the_next_conduction_band_of_its_spin_eV": 0.39, "distance_to_the_conduction_bottom_of_the_other_spin_eV": 0.0, "hole_mass_mₑ": "over 50", "hole_masses_by_direction_mₑ": {"at 15° from [111]": "over 50", "at 11° from [10−1]": "over 50", "at 34° from a": "over 50"}, "hole_density_of_states_mass_mₑ": 21, "effective_density_of_valence_states_at_300_K_per_cm3": 2.4e+21, "valence_top_at": "Γ", "distance_to_the_next_valence_band_of_its_spin_eV": 0.79, "distance_to_the_valence_top_of_the_other_spin_eV": 0.58}, "ground_state": {"method": "r²SCAN+rVV10", "program": "dft", "energy_above_hull_meV_per_atom": 193, "magnetic_order": "ferromagnetic", "kind_of_order_is_decided_in_this_method": false}, "notes_on_the_results": {"notes": ["Electrons, whose edge lies at Γ: 2.55 mₑ along a, 190 at 12° from c and 370 at 7° from the normal to the ac plane, with a harmonic mean of 7.49. Their density-of-states mass, that of one band with both spins which would hold as many carriers as all their valleys do, is 9.08 mₑ. At the edge's own wavevector, the next band of its spin lies 1.50 eV higher. Among the states within 0.1 eV of the edge, that vertical distance falls to about 0.39 eV. The other spin's edge lies at about the same level.", "Holes, whose edge lies at Γ: 310 mₑ at 15° from [111], 800 at 11° from [10−1] and 3800 at 34° from a, with a harmonic mean of 630. Their density-of-states mass, that of one band with both spins which would hold as many carriers as all their valleys do, is 20.9 mₑ. At the edge's own wavevector, the next band of its spin lies 0.81 eV lower. Among the states within 0.1 eV of the edge, that vertical distance falls to about 0.79 eV. The other spin's edge lies about 0.58 eV lower.", "The gap of these bands, 1.42 eV, is well under HSE06's, 3.03, but HSE06 can overstate the gaps of such compounds, so either may be the nearer.", "The remaining notes are on the crystal's structure and ground state.", "The magnetic order is undecided, since the lowest states are too close to rank with confidence."], "on_the_method": {"known_error": "We have no test on magnets or on crystals of molecules or on bands as narrow as its electrons' and holes', whose masses depend strongly on the functional, and whose real carriers often hop as small polarons."}}, "run_times": {"this_property": ["r²SCAN+rVV10 single point with band energies, 4 runs (35 atoms, 160 k-points, spin-polarised): from 60 s (bands at 293 k-points) to 2.1 min (bands at 320 k-points) on 16 vCPUs, summing to 6.3 min.", "BoltzTraP2, band interpolation and Boltzmann transport (35 atoms, 4 bands, 345 irreducible k-points): 5 s on 4 vCPUs (AMD EPYC).", "Together these used 1.7 vCPU-hours."]}}